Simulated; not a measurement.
{"formula": "NiPt3O8", "space_group": "R-3m", "property": "relaxed structure and formation energy", "method": {"name": "r²SCAN+rVV10", "program": "our DFT code", "known_error": "On layered crystals in our tests, it missed measured formation enthalpies by 0.08 eV per atom and volumes by 1.9% on average. Its competing phases and elements may have used any of our builds. Put on one zero, their energies agreed within 0.13 meV per atom in nine of ten, but about one magnetic run in fifty ended in another state."}, "notes": ["A learned potential took the relaxation's first steps, and DFT finished it. No distortion of lower symmetry was looked for, except any that an order of spins or orbitals brings, so the crystal may be unstable against one.", "The values with spin–orbit coupling rest on a further run, with no atom moved. All the others leave it out. In our tests on six compounds, our DFT code and VASP differed by 0.01 eV per atom on average in the coupling's effect on the formation energy.", "The hull is built from a list of measured and predicted phases of these elements, in the same method. Most of those were relaxed by a learned potential and then loosely by DFT, which in a few left the potential's cell as it was.", "In our tests the cohesive energies of 22 transition metals missed by 0.4 eV per atom on average, and a compound carries its elements' errors in proportion.", "A label such as O1 counts that element's sites, in the structure's order.", "The formation energy is relative to ferromagnetic fcc Ni, fcc Pt and O₂ molecules.", "Our list of phases has no other structure of this formula, so none was compared."], "caution": "Some of these results are doubtful; see the notes after them.", "structure": {"cell": {"a": 6.069, "c": 12.783}, "sites": [["Ni", "3a", 0, 0, 0], ["Pt", "9e", 0.5, 0, 0], ["O", "6c", 0, 0, 0.2568], ["O", "18h", 0.1748, 0.8252, 0.5941]], "relaxed_in": "r²SCAN+rVV10", "before_relaxation": {"source": "a calculated one from the Alexandria database", "space_group": "R-3m", "cell": {"a": 6.258, "c": 14.005}, "sites": [["Ni", "3a", 0, 0, 0], ["Pt", "9e", 0.5, 0, 0], ["O", "6c", 0, 0, 0.2632], ["O", "18h", 0.1633, 0.8367, 0.6001]]}}, "values": {"formation_energy_eV_per_atom": -0.657, "energy_above_hull_meV_per_atom": 84, "cohesive_energy_eV_per_atom": 4.5, "band_gap_eV": 0.83, "gap_is_direct": true, "least_direct_gap_eV": 0.83, "density_g_per_cm3": 9.43, "volume_Å3_per_atom": 11.33, "magnetic_order": "none", "formation_energy_with_spin_orbit_eV_per_atom": -0.676, "band_gap_with_spin_orbit_eV": 0.8, "least_direct_gap_with_spin_orbit_eV": 0.8, "dimensions_of_bonding": 2, "is_polar": false, "nearest_neighbours_Å": {"Ni–O": 1.91, "Pt–O": 2.01}, "neighbours": {"Ni": "6 O at 1.91 Å [NiO₆ octahedron, angles 82 to 98°]", "Pt": "6 O (2 at 2.01 and 4 at 2.02 Å) [PtO₆ octahedron, angles 76 to 104°]", "O1": "3 Pt at 2.01 Å", "O2": "1 Ni at 1.91 Å and 2 Pt at 2.02 Å"}, "shortest_distances_of_other_pairs_Å": {"Ni–Pt": 3.03, "Pt–Pt": 3.03}, "lowest_mixture_of_other_formulas": [{"formula": "PtO2", "space_group": "Pnnm", "share_of_atoms": 0.75, "formation_energy_eV_per_atom": -0.671, "structure_is_from": "the Materials Project"}, {"formula": "Ni2O3", "space_group": "R-3c", "share_of_atoms": 0.208, "formation_energy_eV_per_atom": -1.124, "structure_is_by_analogy": true}, {"formula": "O2", "space_group": "C2/m", "share_of_atoms": 0.042, "formation_energy_eV_per_atom": -0.068, "structure_is_from": "the Materials Project"}], "energy_above_that_mixture_meV_per_atom": 84}, "notes_on_the_results": {"notes": ["Through its 6 O, Ni shares edges with 6 Pt. Through its 6 O, Pt shares edges with 2 Ni and 4 Pt.", "The strongest bonds, judged by their lengths, form layers, and the shortest contact between those is O–O at 2.89 Å.", "No lower state came from starting with parallel spins.", "The band gap is direct, at the zone-boundary point k = (0, 0.5, 1). Here k is in the reciprocal axes of the conventional cell.", "In our tests on compounds of Rh, Ir, Pd, Pt or Au with oxygen or a halogen, so narrow a gap in r²SCAN+rVV10 was typically 45 to 65% narrower than HSE06's, which may itself be too wide."]}, "run_times": {"relaxation_and_ground_state": ["The learned potential PET-OMat, first guess at the structure, which DFT may not use (12 atoms): 10 s on 4 vCPUs (AMD EPYC).", "Our DFT code, r²SCAN+rVV10 single point, 5 runs (12 atoms): from 7 s (80 k-points, light settings) to 18 s (4×4×4 k-mesh, spin-polarised) on 4 vCPUs (AMD EPYC), summing to 56 s.", "Our DFT code, r²SCAN+rVV10 relaxation, 4 runs (12 atoms): from 7 s (175 k-points, 2 steps) to 30 s (7×7×7 k-mesh, spin-polarised, 11 steps) on 16 vCPUs (AMD EPYC), summing to 71 s.", "Our DFT code, r²SCAN+rVV10 single point with band energies (12 atoms, 175 k-points, bands at 118 k-points): 8 s on 16 vCPUs (AMD EPYC).", "Our DFT code, r²SCAN+rVV10 single point with band energies (12 atoms, 175 k-points, bands at 5 k-points): 9 s on 4 vCPUs (AMD EPYC).", "Our DFT code, r²SCAN+rVV10+SOC single point with band energies (12 atoms, 80 k-points, bands at 10 k-points): 7 s on 16 vCPUs (AMD EPYC).", "Together these used 28 vCPU-minutes."]}}